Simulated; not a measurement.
{"material": "amorphous SiO₂/largely crystalline HfO₂ with an oxide layer of 50% Lu and 50% Pm", "family": "dipole layers between amorphous silica and largely crystalline hafnia", "design": {"dopant": "Lu", "codopant": "Pm", "share": 50}, "added_cations_1e14_per_cm2": {"Lu": 3.63, "Pm": 3.63}, "method": "Learned potentials made this structure. NEP89 quenched the two films, and PET-MAD relaxed them, and then, with every mass set to 25 u, melted the middle of the stack at 5000 K, held it at 3200 K for 4.5 ps, cooled it to 1400 K in 9 ps and then to 100 K, and relaxed it. r²SCAN in our DFT code at 500 eV (PAW, Γ point, dipole correction) then relaxed it for up to 12 steps, towards 0.12 eV/Å. Atoms tagged 0 stayed where the potentials put them, and those tagged 2 moved as one body. The undoped stacks' and crystalline oxides' values were calculated beforehand in our DFT code, with the same PAW files. A threshold shift is the vacuum step of a blank, which is the same stack with a layer of HfO₂, less this stack's. The learned potential is poor for open 4f shells, so it melted La in place of Pm, and only the DFT relaxation tells the two apart. There Pm is trivalent, with its 4f electrons held in the core, so their levels are left out of the gap.", "check_against_measurements": "This method missed its check: for six elements, differences between mean shifts were 0.32 V off, where 0.25 was allowed and predicting no change gives 0.44. That supports a large change's direction, and not its size. The other quantities are unchecked. No measured shift was compared for Lu. No measured shift was compared for Pm.", "limits": "There is no silicon channel, gate metal or fixed charge, and the layer was put at the interface by hand. The potentials have no explicit long-range electrostatics. PET-MAD's energies favour large dipoles more than r²SCAN's do, so it probably exaggerates differences between layers. The slab's free faces can set its gap. The melt's height is fixed by an assumed volume for each oxide, which the added thickness mostly repeats.", "note": "This is one small glass. Its step scatters from glass to glass by 0.6 to 1.2 V, depending on the layer, so only the mean of many is a prediction. A state's shares are as our DFT code divides it among the atoms, and another division would give other shares.", "caution": "Some of these results are doubtful; see the notes after them.", "zero_of_the_shifts": "The blank only adds HfO₂ to HfO₂, which should shift nothing, yet its vacuum step lies 0.26 ± 0.05 V from that of the stack with no layer, for an unknown cause. So the zero of these shifts is unsure by about that much, and those from the blank were mostly more negative than the measured ones.", "threshold_shift_of_all_cells_V": {"mean": -0.48, "standard_error": 0.073, "cells": 127, "mean_from_the_stack_with_no_layer": -0.215}, "r2SCAN": {"vacuum_step_hafnia_less_silica_eV": -1.892, "slab_gap_eV": 3.333, "highest_filled_state_shares": {"Si": 0.02, "O": 0.86, "Hf": 0.0, "Pm": 0.02, "Lu": 0.09}, "lowest_empty_state_shares": {"Si": 0.0, "O": 0.39, "Hf": 0.61, "Pm": 0.0, "Lu": 0.0}, "threshold_shift_V": 1.04, "largest_force_left_eV_per_angstrom": 0.191, "dopants": {"Lu": {"effective_coordination_number": 4.99, "oxygen_bond_angstrom": 2.188, "share_of_its_oxygens_on_Si": 0.59, "share_of_its_oxygens_on_Hf": 0.41}, "Pm": {"effective_coordination_number": 5.1, "oxygen_bond_angstrom": 2.349, "share_of_its_oxygens_on_Si": 0.24, "share_of_its_oxygens_on_Hf": 0.65}}, "Si_O_Si_bridges": 42, "oxygens_on_one_Si": 12, "O_O_bonds": 0}, "structure_from_the_learned_potentials": {"cell_angstrom": [10.5, 10.5, 29.0], "elements": "Si O Si O O O O O O Si O O O O Si Si O Si O Si O O O O Si O Si Si O O Si O O Si Si Si O O O Si O Si O O O Si Si Si Si O O O O O O O O O O O Si Si O O Si O O Si O O O O O O O Hf Hf O O Hf O O O Hf O O Hf O Hf O O Hf O Hf O O Hf Hf O O Hf O O Hf O O O O Hf Hf Hf O O O O O Hf O Hf O O O O O O O O Hf Hf O O O Hf Hf Hf O O O O O O Hf Hf O Pm O Lu O Pm O O O O Lu Lu Lu O O O O Pm O Pm O", "tags": "00010100001101010001111001111001111101100101001000011001000111011110001111212111112121212121211111221211212122221112212222211211122122121222122211111111111111111111", "positions_angstrom": [[9.522, 5.212, 6.3], [1.116, 10.161, 7.51], [8.882, 2.516, 6.293], [0.697, 7.517, 13.221], [2.77, 6.05, 5.468], [10.226, 6.997, 17.74], [8.828, 3.955, 5.516], [6.67, 3.954, 8.866], [2.35, 8.626, 5.585], [1.227, 9.735, 5.921], [3.527, 7.508, 13.696], [8.33, 3.25, 12.177], [7.623, 1.512, 6.026], [4.18, 8.393, 9.8], [9.323, 7.994, 6.24], [3.362, 4.375, 9.038], [2.025, 3.406, 5.205], [4.542, 7.228, 8.751], [2.175, 1.933, 7.256], [2.701, 9.111, 9.884], [8.468, 1.137, 10.501], [0.862, 1.714, 9.538], [2.364, 9.181, 11.423], [5.944, 7.46, 7.932], [6.15, 8.318, 6.552], [7.367, 1.054, 13.004], [0.549, 6.603, 11.861], [10.466, 8.13, 9.265], [2.857, 0.109, 9.221], [8.635, 5.38, 7.668], [1.447, 2.0, 5.798], [7.279, 9.321, 10.563], [6.199, 2.221, 10.844], [7.145, 7.732, 14.704], [9.528, 4.093, 11.473], [1.57, 2.63, 10.717], [1.71, 0.561, 5.078], [4.298, 3.104, 9.316], [5.847, 7.229, 11.505], [3.375, 7.465, 6.036], [9.518, 6.581, 5.457], [7.576, 1.869, 11.658], [7.717, 8.217, 6.132], [4.205, 5.757, 9.472], [3.365, 7.484, 7.661], [2.111, 4.739, 6.181], [1.987, 7.983, 14.108], [8.258, 4.146, 8.643], [6.875, 0.624, 7.192], [3.033, 4.495, 7.477], [9.944, 7.774, 7.746], [7.464, 8.408, 13.216], [0.306, 3.094, 11.655], [5.924, 9.937, 6.644], [8.842, 2.826, 7.891], [9.786, 9.531, 9.704], [4.935, 7.755, 5.581], [0.576, 4.932, 6.68], [10.242, 9.147, 5.551], [1.558, 8.241, 9.167], [8.341, 10.218, 9.694], [5.815, 2.652, 9.325], [5.98, 1.523, 8.185], [10.202, 7.152, 10.548], [6.476, 8.636, 11.859], [9.082, 4.415, 9.986], [8.514, 7.584, 15.611], [1.67, 0.915, 8.408], [10.326, 1.927, 5.921], [8.086, 10.448, 8.037], [2.082, 3.982, 9.935], [2.016, 6.148, 11.494], [10.04, 1.438, 18.086], [8.394, 6.388, 20.292], [1.368, 4.784, 23.918], [6.152, 0.158, 14.326], [8.373, 6.229, 22.388], [8.379, 1.329, 20.345], [1.44, 6.715, 20.151], [10.074, 7.374, 19.711], [4.143, 5.0, 16.456], [1.284, 1.647, 20.124], [6.616, 2.394, 21.912], [9.835, 2.665, 19.595], [1.361, 2.341, 23.855], [6.342, 1.701, 15.621], [3.116, 3.637, 23.494], [6.215, 6.438, 14.903], [6.618, 3.644, 23.498], [2.777, 4.231, 18.913], [4.871, 10.035, 23.914], [4.552, 10.306, 18.389], [10.115, 7.636, 21.897], [3.27, 7.706, 19.81], [7.864, 3.053, 18.512], [10.358, 9.274, 19.331], [7.9, 1.595, 16.867], [6.586, 2.054, 19.763], [6.621, 10.363, 22.101], [8.374, 10.041, 23.912], [1.067, 0.123, 18.618], [3.121, 5.108, 22.102], [2.056, 9.635, 14.082], [6.721, 7.382, 19.588], [10.117, 10.363, 22.091], [5.183, 8.73, 19.442], [3.116, 2.386, 21.906], [8.072, 8.37, 18.503], [4.871, 0.978, 22.392], [10.121, 8.89, 23.48], [1.368, 0.975, 22.38], [10.11, 2.39, 21.9], [0.768, 9.865, 16.8], [4.739, 1.076, 20.248], [10.222, 4.372, 18.715], [8.369, 2.348, 23.864], [4.871, 6.226, 22.391], [6.47, 6.008, 18.147], [3.122, 8.889, 23.484], [6.631, 7.642, 21.906], [3.124, 7.635, 21.902], [3.123, 10.359, 22.094], [4.865, 4.787, 23.922], [2.026, 2.357, 15.194], [3.512, 6.887, 18.022], [1.37, 7.593, 23.85], [2.704, 9.524, 19.299], [4.643, 5.139, 18.382], [9.367, 8.817, 16.971], [8.38, 7.598, 23.863], [6.62, 5.114, 22.109], [4.282, 4.454, 13.029], [8.369, 0.982, 22.386], [1.37, 6.221, 22.384], [3.201, 2.509, 19.721], [4.864, 2.344, 23.868], [6.366, 0.78, 18.213], [4.876, 7.594, 23.861], [8.37, 4.792, 23.919], [10.12, 5.108, 22.098], [4.84, 6.306, 20.248], [6.626, 8.891, 23.49], [10.116, 3.638, 23.49], [1.372, 10.035, 23.905], [1.554, 5.543, 17.191], [8.73, 3.054, 15.844], [4.351, 7.386, 15.784], [3.006, 1.271, 18.064], [0.058, 3.13, 14.435], [0.07, 4.923, 15.647], [5.402, 9.768, 12.458], [2.568, 1.865, 11.683], [8.497, 10.383, 16.125], [3.341, 0.098, 12.491], [2.518, 0.326, 15.736], [4.044, 6.234, 12.038], [4.264, 0.816, 14.331], [9.994, 5.368, 12.345], [2.039, 7.377, 15.625], [6.138, 8.897, 15.337], [8.611, 5.099, 17.01], [5.138, 3.435, 19.369], [4.355, 3.328, 14.735], [4.009, 9.526, 16.685]]}, "structure_after_r2SCAN": {"cell_angstrom": [10.5, 10.5, 29.0], "elements": "Si O Si O O O O O O Si O O O O Si Si O Si O Si O O O O Si O Si Si O O Si O O Si Si Si O O O Si O Si O O O Si Si Si Si O O O O O O O O O O O Si Si O O Si O O Si O O O O O O O Hf Hf O O Hf O O O Hf O O Hf O Hf O O Hf O Hf O O Hf Hf O O Hf O O Hf O O O O Hf Hf Hf O O O O O Hf O Hf O O O O O O O O Hf Hf O O O Hf Hf Hf O O O O O O Hf Hf O Pm O Lu O Pm O O O O Lu Lu Lu O O O O Pm O Pm O", "tags": "00010100001101010001111001111001111101100101001000011001000111011110001111212111112121212121211111221211212122221112212222211211122122121222122211111111111111111111", "positions_angstrom": [[9.522, 5.212, 6.3], [1.116, 10.161, 7.51], [8.882, 2.516, 6.293], [0.566, 7.738, 13.133], [2.77, 6.05, 5.468], [9.854, 7.834, 17.622], [8.828, 3.955, 5.516], [6.67, 3.954, 8.866], [2.35, 8.626, 5.585], [1.227, 9.735, 5.921], [3.372, 7.774, 13.64], [8.268, 3.37, 12.136], [7.623, 1.512, 6.026], [4.17, 8.408, 9.769], [9.323, 7.994, 6.24], [3.343, 4.402, 9.037], [2.025, 3.406, 5.205], [4.542, 7.228, 8.751], [2.175, 1.933, 7.256], [2.692, 9.112, 9.874], [8.479, 1.222, 10.508], [0.84, 1.75, 9.504], [2.416, 9.188, 11.421], [5.944, 7.46, 7.932], [6.15, 8.318, 6.552], [7.345, 1.22, 13.034], [0.446, 6.713, 11.858], [10.436, 8.172, 9.257], [2.851, 0.12, 9.235], [8.635, 5.38, 7.668], [1.447, 2.0, 5.798], [7.235, 9.453, 10.514], [6.165, 2.238, 10.828], [7.069, 8.17, 14.63], [9.483, 4.178, 11.449], [1.497, 2.74, 10.655], [1.71, 0.561, 5.078], [4.271, 3.124, 9.301], [5.776, 7.46, 11.556], [3.375, 7.465, 6.036], [9.518, 6.581, 5.457], [7.556, 1.96, 11.644], [7.717, 8.217, 6.132], [4.189, 5.78, 9.489], [3.365, 7.484, 7.661], [2.111, 4.739, 6.181], [1.839, 8.343, 13.966], [8.258, 4.146, 8.643], [6.875, 0.624, 7.192], [3.033, 4.495, 7.477], [9.944, 7.774, 7.746], [7.478, 8.629, 13.126], [0.265, 3.206, 11.633], [5.924, 9.937, 6.644], [8.842, 2.826, 7.891], [9.793, 9.589, 9.707], [4.935, 7.755, 5.581], [0.576, 4.932, 6.68], [10.242, 9.147, 5.551], [1.535, 8.241, 9.186], [8.353, 10.3, 9.691], [5.79, 2.666, 9.308], [5.98, 1.523, 8.185], [10.119, 7.191, 10.523], [6.435, 8.867, 11.848], [9.103, 4.486, 9.953], [8.402, 8.305, 15.569], [1.67, 0.915, 8.408], [10.326, 1.927, 5.921], [8.086, 10.448, 8.037], [2.006, 4.08, 9.862], [1.884, 6.15, 11.567], [9.624, 2.273, 17.837], [7.997, 7.296, 20.119], [0.975, 5.729, 23.721], [5.996, 0.656, 14.361], [7.98, 7.174, 22.191], [7.989, 2.246, 20.149], [1.044, 7.623, 19.949], [9.658, 8.319, 19.54], [3.983, 5.632, 16.314], [0.882, 2.521, 19.896], [6.223, 3.338, 21.715], [9.461, 3.523, 19.364], [0.968, 3.285, 23.659], [6.004, 2.444, 15.405], [2.724, 4.581, 23.298], [6.391, 6.778, 15.038], [6.225, 4.588, 23.302], [2.402, 5.078, 18.707], [4.478, 10.979, 23.718], [4.186, 11.17, 18.205], [9.722, 8.581, 21.7], [2.899, 8.57, 19.599], [7.445, 3.93, 18.242], [10.02, 10.183, 19.004], [7.554, 2.437, 16.664], [6.203, 2.944, 19.544], [6.228, 11.308, 21.905], [7.981, 10.986, 23.716], [0.751, 1.045, 18.32], [2.728, 6.052, 21.906], [1.909, 9.987, 13.836], [6.343, 8.275, 19.392], [9.725, 11.307, 21.894], [4.788, 9.611, 19.296], [2.723, 3.331, 21.71], [7.736, 9.293, 18.404], [4.478, 1.922, 22.196], [9.728, 9.834, 23.284], [0.976, 1.919, 22.183], [9.717, 3.335, 21.704], [0.41, 10.716, 16.522], [4.362, 1.96, 20.065], [9.836, 5.211, 18.512], [7.976, 3.293, 23.667], [4.478, 7.17, 22.194], [6.086, 6.936, 17.944], [2.73, 9.833, 23.288], [6.238, 8.586, 21.709], [2.732, 8.579, 21.705], [2.73, 11.304, 21.897], [4.472, 5.731, 23.726], [1.788, 2.903, 14.999], [3.168, 7.657, 17.847], [0.978, 8.538, 23.653], [2.312, 10.368, 19.04], [4.314, 5.957, 18.247], [9.049, 9.697, 16.851], [7.988, 8.542, 23.666], [6.227, 6.058, 21.912], [4.284, 4.774, 13.015], [7.976, 1.926, 22.189], [0.977, 7.165, 22.187], [2.82, 3.375, 19.536], [4.471, 3.288, 23.672], [5.978, 1.667, 18.013], [4.483, 8.538, 23.664], [7.977, 5.736, 23.723], [9.727, 6.052, 21.902], [4.465, 7.192, 20.08], [6.233, 9.836, 23.294], [9.724, 4.582, 23.294], [0.979, 10.979, 23.708], [1.131, 6.438, 17.224], [8.431, 3.825, 15.605], [4.198, 7.812, 15.662], [2.667, 2.14, 17.886], [-0.135, 3.919, 14.413], [-0.16, 5.672, 15.619], [5.411, 10.041, 12.43], [2.578, 2.043, 11.556], [7.907, 11.091, 15.947], [3.371, 0.299, 12.305], [2.249, 0.827, 15.392], [3.946, 6.471, 11.984], [4.089, 1.28, 14.125], [9.897, 5.458, 12.384], [1.858, 7.965, 15.551], [5.904, 9.25, 15.126], [8.27, 5.923, 16.675], [4.744, 4.328, 19.32], [4.049, 3.733, 14.771], [3.818, 10.326, 16.505]]}, "notes_on_the_results": {"known_limit": "Where our DFT code holds a lanthanide's 4f shell in the core, it uses pslibrary's PAW files with an added f projector. That projector was set by agreement with VASP, so a repeat in VASP isn't wholly independent. "}, "run_times": ["melt and quench of 2 cells with the learned potential PET-MAD, 64 runs (164 atoms): 2,799 to 5,466 s each on 4 vCPUs (AMD EPYC, Intel Xeon).", "r²SCAN relaxation in our DFT code, 128 runs (164 atoms): 192 to 1,588 s each on 16 vCPUs (AMD EPYC, Intel Xeon).", "HSE06 single point in our DFT code, 4 runs (164 atoms): 889 to 1,066 s each on 16 vCPUs (Intel Xeon)."]}